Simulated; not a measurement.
{"formula": "NH4MnPO4·H2O", "space_group": "Pnma", "property": "relaxed structure and formation energy", "method": {"name": "r²SCAN+U+rVV10 (U = 1.7 eV on Mn)", "program": "dft", "known_error": "On oxides and halides with a U in our tests, it missed measured formation enthalpies by 0.03 eV per atom and volumes by 2% on average. Its competing phases and elements may have used one too. Put on one zero, their energies agreed within 0.13 meV per atom in nine of ten, but about one magnetic run in fifty ended in another state."}, "notes": ["A learned potential took the relaxation's first steps, and DFT finished it. No distortion of lower symmetry was looked for, except any that an order of spins or orbitals brings, so the crystal may be unstable against one.", "The hull is built from a list of measured and predicted phases of these elements, in the same method. Most of those were relaxed by a learned potential and then loosely by DFT, which in a few left the potential's cell as it was.", "The energies of the metals with a U, and of O₂, F₂ and Cl₂, each have a shift that is fitted to measured formation enthalpies.", "The formation energy leaves out zero-point energy, which matters with so much hydrogen, and in our tests those of compounds rich in N–H bonds lay 0.06 to 0.19 eV per atom below their measured enthalpies.", "A label such as H1 counts that element's sites, in the structure's order.", "The formation energy is relative to N₂ molecules, H₂ molecules, Mn's fitted energy, black P (measured enthalpies usually start from red P or else from white P, which lies higher) and O₂'s fitted energy.", "In our tests on oxides of divalent Mn or Ni, the gap in r²SCAN with a U was mostly too narrow, by up to 1.8 eV.", "r²SCAN+U+rVV10 can choose the wrong magnetic order, or give one to a crystal that really has none."], "structure": {"cell": {"a": 17.586, "b": 5.703, "c": 4.826}, "sites": [["N", "4c", 0.0139, 0.25, 0.2461], ["H", "4c", 0.4785, 0.25, 0.4275], ["H", "4c", 0.4822, 0.25, 0.0706], ["H", "8d", 0.0469, 0.1013, 0.2433], ["H", "8d", 0.1506, 0.1141, 0.8178], ["Mn", "4c", 0.2377, 0.25, 0.3738], ["P", "4c", 0.3504, 0.25, 0.8062], ["O", "4c", 0.1441, 0.25, 0.6968], ["O", "4c", 0.3347, 0.25, 0.1158], ["O", "4c", 0.4367, 0.25, 0.7533], ["O", "8d", 0.1867, 0.5336, 0.1617]], "relaxed_in": "r²SCAN+U+rVV10 (U = 1.7 eV on Mn)", "before_relaxation": {"source": "a calculated one from the Materials Project", "space_group": "Pnma", "cell": {"a": 17.981, "b": 5.801, "c": 4.923}, "sites": [["N", "4c", 0.0123, 0.25, 0.2428], ["H", "4c", 0.4784, 0.25, 0.432], ["H", "4c", 0.4797, 0.25, 0.0796], ["H", "8d", 0.045, 0.1028, 0.2437], ["H", "8d", 0.1515, 0.1142, 0.7989], ["Mn", "4c", 0.2382, 0.25, 0.3703], ["P", "4c", 0.3491, 0.25, 0.8051], ["O", "4c", 0.1442, 0.25, 0.6816], ["O", "4c", 0.3338, 0.25, 0.1114], ["O", "4c", 0.4347, 0.25, 0.7547], ["O", "8d", 0.1877, 0.5357, 0.1622]]}}, "values": {"formation_energy_eV_per_atom": -1.46, "energy_above_hull_meV_per_atom": 0, "band_gap_eV": 3.8, "gap_is_direct": false, "least_direct_gap_eV": 3.84, "density_g_per_cm3": 2.55, "volume_Å3_per_atom": 8.64, "magnetic_order": "antiferromagnetic", "kind_of_order_is_decided_in_this_method": true, "net_moment_μB_per_formula_unit": 0.0, "dimensions_of_bonding": 2, "is_polar": false, "nearest_neighbours_Å": {"H–O": 0.98, "N–H": 1.03, "P–O": 1.52, "Mn–O": 2.11}, "neighbours": {"N": "4 H (2 at 1.03, 1 at 1.04 and 1 at 1.05 Å)", "H1 and H2": "1 N at 1.04 to 1.05 Å, facing 1 O at 1.73 to 1.74 Å (N–H···O 168 to 175°)", "H3": "1 N at 1.03 Å, facing 1 O at 2.02 Å (N–H···O 154°)", "H4": "1 O at 0.98 Å, facing 1 O at 1.97 Å (O–H···O 152°)", "Mn": "6 O (3 at 2.11, 1 at 2.27 and 2 at 2.28 Å) [MnO₆ octahedron, angles 65 to 100°]", "P": "4 O (1 at 1.52, 1 at 1.54 and 2 at 1.56 Å)", "O1": "2 H at 0.98 Å (105° apart) and 1 Mn at 2.27 Å", "O2": "1 P at 1.52 Å and 1 Mn at 2.11 Å (P–O–Mn 137°)", "O3": "1 P at 1.54 Å", "O4": "1 P at 1.56 Å and 2 Mn at 2.11 and 2.28 Å"}, "shortest_distances_of_other_pairs_Å": {"Mn–Mn": 3.76}, "lowest_mixture_of_other_formulas": [{"formula": "(NH4)7(HPO4)2(PO4)", "space_group": "P2_1", "share_of_atoms": 0.531, "formation_energy_eV_per_atom": -1.059, "structure_is_from": "the Materials Project"}, {"formula": "Mn3(PO4)2·4H2O", "space_group": "P2_1/c", "share_of_atoms": 0.319, "formation_energy_eV_per_atom": -1.787, "structure_is_by_analogy": true}, {"formula": "Mn2(PO4)(OH)", "space_group": "P-1", "share_of_atoms": 0.138, "formation_energy_eV_per_atom": -2.157, "structure_is_by_analogy": true}, {"formula": "Mn(OH)2", "space_group": "P-3m1", "share_of_atoms": 0.013, "formation_energy_eV_per_atom": -1.465, "structure_is_from": "the Materials Project"}], "energy_above_that_mixture_meV_per_atom": -12}, "measured": ["Measured on NH4MnPO4(H2O) (orthorhombic, Pmn21): density 2.49 g/cm³.", "Measured on MnPH6NO5 (Pmn21): volume 8.80 Å³/atom (2 K, diffraction).", "Measured on MnPH6NO5 (Pmn21): volume 8.78 Å³/atom (21 K, diffraction)."], "notes_on_the_results": {"notes": ["Through its 6 O, Mn shares an edge with 1 P, and corners with 4 Mn (Mn–O–Mn 117°) and 3 P. Through its 4 O, P shares an edge with 1 Mn, and corners with 3 Mn. That count leaves out N.", "The strongest bonds, judged by their lengths, form layers and separate NH₄ groups, and the shortest contact between those is H–O at 1.73 Å. Between atoms other than H it is N–O at 2.77 Å.", "Another structure of this formula, a measured one (COD 9012526) in space group Pmn2_1, is level with the crystal, and has nearly the same volume.", "The relaxed crystal is itself among the listed phases, one from the Materials Project, and the Materials Project or the COD lists a sample in its space group.", "Occupations of the d shells' natural orbitals, out of 1 for each spin, with U = 1.7 eV on Mn: Mn, majority 1.00 × 3, 0.99 × 2 and minority 0.08 × 2, 0.03, 0.02 × 2.", "The band gap is indirect, from the zone-boundary point k = (0, 0, 0.5) to Γ. The least direct gap lies at Γ. Here k is in the reciprocal axes of the conventional cell."]}, "run_times": {"relaxation_and_ground_state": ["The learned potential PET-OMat, first guess at the structure, which DFT may not use (56 atoms): 18 s on 4 vCPUs (AMD EPYC).", "r²SCAN+U+rVV10 single point, 23 runs (spin-polarised): from 8 s (56 atoms, 24 k-points, light settings) to 28 s (112 atoms, 18 k-points, light settings) on 16 vCPUs (AMD EPYC), summing to 6.2 min.", "r²SCAN+U+rVV10 relaxation, 3 runs (56 atoms, spin-polarised): from 39 s (100 k-points, 2 steps) to 1.7 min (100 k-points, 5 steps) on 16 vCPUs (AMD EPYC), summing to 3.1 min.", "r²SCAN+U+rVV10 single point with band energies, 2 runs (56 atoms, 100 k-points, spin-polarised): 56 s (bands at 16 k-points) and 95 s (bands at 43 k-points) on 16 vCPUs (AMD EPYC).", "Together these used 3.2 vCPU-hours."]}}